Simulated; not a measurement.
{"formula": "Ba2Zn2As2O", "space_group": "P6_3/mmc", "property": "infrared spectrum", "method": {"name": "r²SCAN, from the harmonic vibrations at Γ and the Born charges", "program": "dft", "known_error": "In our tests of r²SCAN on 200 measured infrared and Raman lines of 41 crystals, half of the frequencies were within 1.6% and nine in ten within 7%, soft ones worst, but no intensity was compared with a measurement."}, "notes": ["By symmetry, the optical modes are 2A1g + 2E1g + 4E2g, seen in Raman spectra alone; 4A2u + 4E1u, seen in infrared spectra alone; and 4B1g + 3B2u + 3E2u, seen in neither.", "Only a few kinds of bond are examined in naming a mode's motion, so it may also stretch others.", "The lines are at their harmonic, transverse frequencies. Stability away from Γ wasn't calculated. Intensities are areas, averaged over directions and for a mole of the formula as it's written. A relative one has the largest as 100, and is null where symmetry forbids the line. Brackets give the direction of the field that is absorbed. Only the main shares of the kinetic energy are given.", "The remaining notes are on the crystal's structure and ground state.", "The gap of an oxide of Zn, Cd, In or tetravalent Sn in r²SCAN is often half the real one."], "caution": "Some of these results are doubtful; see the notes after them.", "structure": {"cell": {"a": 4.395, "c": 19.473}, "sites": [["Ba", "2a", 0, 0, 0], ["Ba", "2b", 0, 0, 0.25], ["Zn", "4f", "1/3", "2/3", 0.1437], ["As", "4f", "1/3", "2/3", 0.6113], ["O", "2c", "1/3", "2/3", 0.25]], "relaxed_in": "r²SCAN", "starting_structure": "a calculated one from the Open Quantum Materials Database"}, "values": {"infrared_active_lines": 8, "strongest_line_cm-1": 390, "its_intensity_km_per_mol": 1160, "total_intensity_km_per_mol": 3667, "highest_polar_longitudinal_frequency_cm-1": 457, "lines": [{"frequency_cm-1": 41, "symmetry": "E2g", "relative_intensity": null, "raman_active": true, "kinetic_energy": "Ba 46%, Zn 30%, As 19%"}, {"frequency_cm-1": 48, "symmetry": "E2u", "relative_intensity": null, "raman_active": false, "kinetic_energy": "Ba 66%, As 24%"}, {"frequency_cm-1": 61, "symmetry": "B1g", "relative_intensity": null, "raman_active": false, "kinetic_energy": "Ba 46%, Zn 28%, As 22%"}, {"frequency_cm-1": 71, "symmetry": "E1u (⊥ c)", "relative_intensity": 0, "raman_active": false, "kinetic_energy": "Ba 93%"}, {"frequency_cm-1": 75, "symmetry": "B2u", "relative_intensity": null, "raman_active": false, "kinetic_energy": "Ba 56%, As 34%"}, {"frequency_cm-1": 87, "symmetry": "E1g", "relative_intensity": null, "raman_active": true, "kinetic_energy": "As 50%, Zn 50%"}, {"frequency_cm-1": 96, "symmetry": "E2u", "relative_intensity": null, "raman_active": false, "kinetic_energy": "Zn 39%, Ba 33%, As 29%"}, {"frequency_cm-1": 107, "symmetry": "E2g", "relative_intensity": null, "raman_active": true, "kinetic_energy": "Ba 46%, As 35%, Zn 17%"}, {"frequency_cm-1": 109, "symmetry": "E1u (⊥ c)", "relative_intensity": 15, "raman_active": false, "kinetic_energy": "Ba 49%, As 31%, Zn 19%"}, {"frequency_cm-1": 111, "symmetry": "A2u (∥ c)", "relative_intensity": 12, "raman_active": false, "kinetic_energy": "Ba 88%"}, {"frequency_cm-1": 116, "symmetry": "A2u (∥ c)", "relative_intensity": 17, "raman_active": false, "kinetic_energy": "Ba 56%, As 41%"}, {"frequency_cm-1": 126, "symmetry": "A1g", "relative_intensity": null, "raman_active": true, "kinetic_energy": "As 76%, Zn 24%"}, {"frequency_cm-1": 133, "symmetry": "B1g", "relative_intensity": null, "raman_active": false, "kinetic_energy": "Ba 53%, Zn 28%, As 19%"}, {"frequency_cm-1": 154, "symmetry": "A2u (∥ c)", "relative_intensity": 3, "raman_active": false, "kinetic_energy": "Zn 68%, As 24%", "motion": "shifts Zn₂O groups"}, {"frequency_cm-1": 154, "symmetry": "B2u", "relative_intensity": null, "raman_active": false, "kinetic_energy": "Ba 44%, As 42%"}, {"frequency_cm-1": 164, "symmetry": "B1g", "relative_intensity": null, "raman_active": false, "kinetic_energy": "As 60%, Zn 38%"}, {"frequency_cm-1": 168, "symmetry": "E2u", "relative_intensity": null, "raman_active": false, "kinetic_energy": "Zn 51%, As 47%", "motion": "stretches Zn–As"}, {"frequency_cm-1": 169, "symmetry": "E1u (⊥ c)", "relative_intensity": 83, "raman_active": false, "kinetic_energy": "Zn 53%, As 43%", "motion": "stretches Zn–As"}, {"frequency_cm-1": 170, "symmetry": "E1g", "relative_intensity": null, "raman_active": true, "kinetic_energy": "Zn 50%, As 50%", "motion": "stretches Zn–As"}, {"frequency_cm-1": 172, "symmetry": "E2g", "relative_intensity": null, "raman_active": true, "kinetic_energy": "Zn 52%, As 46%", "motion": "stretches Zn–As"}, {"frequency_cm-1": 185, "symmetry": "B2u", "relative_intensity": null, "raman_active": false, "kinetic_energy": "Zn 76%, As 24%", "motion": "stretches Zn–O symmetrically"}, {"frequency_cm-1": 185, "symmetry": "A1g", "relative_intensity": null, "raman_active": true, "kinetic_energy": "Zn 76%, As 24%", "motion": "stretches Zn–O symmetrically"}, {"frequency_cm-1": 341, "symmetry": "E1u (⊥ c)", "relative_intensity": 85, "raman_active": false, "kinetic_energy": "O 93%", "motion": "bends Zn₂O groups"}, {"frequency_cm-1": 341, "symmetry": "E2g", "relative_intensity": null, "raman_active": true, "kinetic_energy": "O 93%", "motion": "bends Zn₂O groups"}, {"frequency_cm-1": 390, "symmetry": "A2u (∥ c)", "relative_intensity": 100, "raman_active": false, "kinetic_energy": "O 92%", "motion": "stretches Zn–O antisymmetrically"}, {"frequency_cm-1": 457, "symmetry": "B1g", "relative_intensity": null, "raman_active": false, "kinetic_energy": "O 94%", "motion": "stretches Zn–O antisymmetrically"}]}, "ground_state": {"method": "r²SCAN", "program": "dft", "energy_above_hull_meV_per_atom": 0, "magnetic_order": "none"}, "notes_on_the_results": {"notes": ["The second strongest line, at 341 cm⁻¹, is 85% as strong as the strongest, so a small error could make them change places.", "The Born charges, as means over directions and each element's atoms, are 2.69 for Ba, 2.08 for Zn, −3.11 for As and −3.33 for O. A line's dipole needn't follow from the mean Born charges, since their principal values run from −3.64 to −2.04 for As and from −4.53 to −2.73 for O."]}, "run_times": {"this_property": ["r²SCAN DFPT Γ-point phonons, permittivity and Born charges with their ground state (14 atoms, 98 k-points, 242-point k-mesh for the density and further k-points of its own for the field's response): 2.2 min on 16 vCPUs (Intel Xeon)."]}}